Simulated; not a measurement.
{"compound": "W(C4H7)(C5H5)(CO)2", "formula": "C11H12O2W", "g_per_mol": 360.1, "ligands_with_charges_guessed_from_their_bond_lengths": {"C4H7": "C=C([CH2-])C, bound by 3 C in the start", "C5H5": "c1cc[cH-]c1, bound by 5 C in the start", "CO": "[C-]#[O+], bound by 1 C in the start"}, "crystal": "This packing is hypothetical. The start is the measured structure of Cr(C4H7)(C5H5)(CO)2 (at 193 K, 2004, doi:10.1021/om030690q; COD 4062528), with its Cr replaced by W. A real crystal of the compound, if there is one, may pack or join in another way, which would probably make it less volatile. As it's used here, it's in P2_1/c and is made of molecules, with 4 C11H12O2W in a primitive cell.", "method": "Plane-wave PAW DFT in VASP 6.6.1, at 520 eV, without spin–orbit coupling. rev-vdW-DF2 relaxed the crystal, with its cell and in its starting symmetry unless a mode at Γ proved clearly unstable, and the free molecule. r²SCAN-D4, r²SCAN+rVV10 and, in all but the dearest crystals, PBE0-D4 are single points on those structures. The compound is taken to stay this crystal and to evaporate whole: melting, other crystal forms, the loss of a ligand and decomposition weren't calculated, so a value doesn't show that it can be sublimed. Each molecule is in a cube that keeps it over 9 Å from its images, with a dipole correction. The crystal's k-mesh is 2×2×1 for its energies, in a primitive cell of 7.6×9.3×14.6 Å, and repeats over at least 10.5 Å for its relaxation. PBE0's exact exchange is cut off at 7 Å in both phases. No larger or smaller molecule was tried in the vapour. Its vibrations weren't calculated, so it has no vapour pressure, and the crystal's stability is untested.", "known_errors": ["In a check against measurements, rev-vdW-DF2 met our marks for enthalpies and temperatures, but missed our mark for changes between like compounds. They're mostly halides, carbonyls, cyclopentadienyls and β-diketonates, with no amide or alkoxide. Some vibrations, single points and gases' shapes were redone after its first scores.", "On 69 measured crystals the enthalpy's mean error was 13% in rev-vdW-DF2, 13% in r²SCAN-D4, 19% in r²SCAN+rVV10 and 11% in PBE0-D4, with biases of +8%, +3%, +17% and +3%. Part of that is the measurements', as two of one compound differ by 13% on average, in the 39 that have several. In rev-vdW-DF2 the change between 92 like pairs was off by 14 kJ/mol (81% of its mean size), with the right sign in 40 of the 53 changes of 10 kJ/mol or more.", "On 29, the kelvins at which a measured pressure is reached were off by 8%, 12%, 8% and 12%, in that order of methods, and the pressures by a mean 1.0, 1.6, 1.0 and 1.7 powers of ten. For the 16 metal-organics, hypothetical packings included, log10 of the calculated pressure over the measured one averaged +1.2, +1.9, +0.1 and +2.4, and 9 M(acac)3's entropies of sublimation were 12 to 20% too high, which r²SCAN+rVV10's high enthalpies offset.", "Hypothetical packings were off by 24% in 25 enthalpies and 15% in 6 temperatures, in rev-vdW-DF2. The worst temperature, ZrBr4's, was off by -44%.", "A second DFT program, our DFT code, repeated 44 early crystals' static energies on the same structures. It differed by a mean 1.5% in r²SCAN+rVV10, but was always lower in rev-vdW-DF2: by 4 to 7% for compounds with carbon, and by up to 18% for halides.", "In small crystals, 680 eV (six tested) or finer grids (five) moved the static energies by 0.6% at most. Another 3 Å on the least vacuum and the mesh's least repeat (eleven) moved them by up to 0.3%, or 2% in SbI3. A larger cell for the vibrations moved six crystals' entropies by up to 1.6%, and their lowest optical modes by up to 7%, but in 39 whose first cell had forces of over 0.04 eV/Å it moved the entropy by up to 6%, and in 17 of those a low mode by 10 to 58%. ", "For a random 30 early molecules of over 35 atoms, a longer search of the gas's shapes, from another seed, gained at most 0.6 kJ/mol (0.3% of the static energy). "], "spin": {"net_unpaired_electrons": "0", "about": "No other spin of the crystal's own molecule was calculated."}, "sublimation": [{"change": "W(C4H7)(C5H5)(CO)2, crystal → W(C4H7)(C5H5)(CO)2, gas", "static_energy_kJ_per_mol": {"rev-vdW-DF2": 105.2, "r²SCAN-D4": 98.8, "r²SCAN+rVV10": 111.6, "PBE0-D4": 97.6, "range": "14.0 kJ/mol, 14% of their mean size"}, "enthalpy_at_298_K_kJ_per_mol_guessed_as_2RT_less": {"rev-vdW-DF2": 100.2, "r²SCAN-D4": 93.9, "r²SCAN+rVV10": 106.6, "PBE0-D4": 92.7, "range": "13.9 kJ/mol, 14% of their mean size"}}], "parts_of_the_first_static_energy_kJ_per_mol": {"parting_the_rigid_molecules_in_rev-vdW-DF2": 108.6, "their_relaxing_in_the_gas_in_rev-vdW-DF2": -3.4, "the_D4_term_of_r²SCAN-D4": 53.0, "the_D4_term_of_PBE0-D4": 89.5}, "in_rev-vdW-DF2": {"mean_bonds_Å": {"relaxed_crystal": {"W–C": 2.261}, "gas": {"W–C": 2.263}}, "crystal": {"density_g_per_cm3": 2.298, "short_contacts_between_molecules_Å": {"O···H": 2.32, "C···H": 2.64, "C···C": 3.4}, "space_group": "P2_1/c", "hall_symbol": "-P 2ybc", "cell_Å_and_degrees": [7.637, 9.322, 14.647, 90.0, 93.79, 90.0], "fractional_sites": "W 0.2915 0.2233 0.3822; O 0.2242 0.0224 0.5471; O 0.6187 0.3144 0.5081; C 0.2545 0.0962 0.4844; C 0.4963 0.2773 0.4599; C 0.2996 0.0898 0.1754; C 0.5333 0.1717 0.2989; C 0.3296 0.9848 0.3376; C 0.2103 0.4595 0.3449; C 0.1202 0.4144 0.4228; C 0.1465 0.3747 0.2685; C 0.0012 0.3021 0.3941; C 0.0176 0.2778 0.2989; C 0.3865 0.0832 0.2709; H 0.3579 0.0059 0.1336; H 0.3221 0.1935 0.1422; H 0.1575 0.0690 0.1741; H 0.5699 0.2564 0.2520; H 0.6405 0.1276 0.3432; H 0.4261 0.9324 0.3849; H 0.2107 0.9222 0.3205; H 0.3071 0.5449 0.3445; H 0.1398 0.4594 0.4911; H 0.1872 0.3845 0.1989; H 0.9127 0.2455 0.4370; H 0.9452 0.1982 0.2572"}, "gas": {"W(C4H7)(C5H5)(CO)2": {"search": "The learned potential OrbMol-v2 relaxed 24 shaken starts, with any groups turned, and no other isomer tried. DFT relaxed the shape that it has in the crystal's start, and the potential's lowest. They ended within 0.3 kJ/mol. One ring was then turned halfway to its next atom and it was relaxed again, which gained under 0.3 kJ/mol, if anything.", "ligand_atoms_at_bonding_distance": "W has 10 C", "dipole_D": 5.33, "structure_Å": "W -0.072 0.031 -0.005; O -2.207 -0.392 -2.246; O -2.551 -0.552 1.805; C -1.405 -0.256 -1.396; C -1.618 -0.355 1.115; C 2.705 -1.724 0.161; C 0.353 -1.936 1.170; C 0.558 -1.840 -1.243; C 0.443 1.932 1.276; C -0.221 2.340 0.074; C 1.701 1.374 0.915; C 0.638 2.024 -1.028; C 1.822 1.430 -0.505; C 1.205 -1.813 0.030; H 3.119 -2.747 0.156; H 3.014 -1.252 1.106; H 3.165 -1.181 -0.677; H 0.806 -1.831 2.161; H -0.505 -2.610 1.134; H -0.290 -2.509 -1.405; H 1.170 -1.661 -2.132; H 0.063 2.050 2.288; H -1.189 2.829 0.011; H 2.444 0.979 1.604; H 0.433 2.223 -2.077; H 2.672 1.086 -1.088"}}}, "run_times": ["r²SCAN single point on a molecule, to choose its spin, in VASP (26 atoms): 93 s on 16 vCPUs (AMD EPYC).", "rev-vdW-DF2 relaxation of a crystal and its cell in VASP (104 atoms): 1,336 s on 16 vCPUs (AMD EPYC).", "single points on a crystal, up to r²SCAN+rVV10, in VASP (104 atoms): 226 s on 16 vCPUs (AMD EPYC).", "single points on a crystal, up to PBE0, in VASP (104 atoms): 815 s on 16 vCPUs (AMD EPYC).", "rev-vdW-DF2 single point on a molecule in its crystal's shape, in VASP (26 atoms): 100 s on 16 vCPUs (AMD EPYC).", "a search of a molecule's shapes, with the learned potential OrbMol-v2 (26 atoms): 125 s on 8 vCPUs (AMD EPYC).", "rev-vdW-DF2 relaxation of a molecule in VASP, 3 runs (26 atoms): 761 to 1,321 s each on 16 vCPUs (AMD EPYC).", "single points on a molecule, up to r²SCAN+rVV10, in VASP (26 atoms): 234 s on 16 vCPUs (AMD EPYC).", "single points on a molecule, up to PBE0, in VASP (26 atoms): 169 s on 16 vCPUs (AMD EPYC)."]}